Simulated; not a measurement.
{"formula": "Tl3AcPu2Se6", "space_group": "C2/m", "property": "electric field gradients and quadrupole couplings", "method": {"name": "r²SCAN+rVV10", "program": "dft", "known_error": "In our tests on 74 crystals, none a known magnet or with a U, 83 quadrupole couplings lay typically 10% from the measured ones, but small ones can be far off, and in four salts with nearly degenerate d orbitals Fe's Mössbauer splittings were mostly 1.6 to 3 times too large."}, "notes": ["The gradients are for atoms at rest. Vzz is the tensor's principal value of largest size. A site's number counts its element's sites in the structure's order.", "Spin–orbit coupling is left out, which can move the gradients at and beside Tl and Pu. In our tests it moved some heavy elements' by next to nothing, and Bi's in Bi₂Se₃ by over half.", "We haven't compared a gradient at Tl1, Tl2 and Ac with measurement, so the known error doesn't cover it.", "The gradients are those of the magnetic state, whose order, uneven filling of the orbitals or slight distortion can give a site a gradient or an asymmetry that the structure's symmetry forbids. Where it makes a site's atoms differ, the largest is given.", "The remaining notes are on the crystal's structure and ground state.", "A partly filled 5f shell has several states in r²SCAN, and a calculation can end in one that is up to 0.1 eV per atom above the lowest, with another gap and another ranking of the magnetic orders.", "r²SCAN puts the filled 5f levels of plutonium too high and the empty ones too low, so the real gap may be much wider than r²SCAN's.", "With spin–orbit coupling a gap in r²SCAN+rVV10 is usually too narrow, so it needn't be nearer the real one than the gap without.", "r²SCAN+rVV10 can choose the wrong magnetic order, or give one to a crystal that really has none."], "caution": "The crystal's structure or ground state is in some doubt; see the notes after the results.", "structure": {"cell": {"a": 7.578, "b": 13.013, "c": 7.992, "beta": 108.27}, "sites": [["Tl", "2a", 0, 0, 0], ["Tl", "4g", 0, 0.3361, 0], ["Ac", "2d", 0, 0.5, 0.5], ["Pu", "4h", 0, 0.167, 0.5], ["Se", "4i", 0.2214, 0, 0.7096], ["Se", "8j", 0.2455, 0.3255, 0.7145]], "relaxed_in": "r²SCAN+rVV10", "starting_structure": "a calculated one from the Alexandria database"}, "values": {"sites": {"Tl1": {"Vzz_1e21_V_per_m2": -6.73, "asymmetry": 0.29}, "Tl2": {"Vzz_1e21_V_per_m2": -4.63, "asymmetry": 0.55}, "Ac": {"Vzz_1e21_V_per_m2": 12.9, "asymmetry": 0.22, "Vzz_axis": "at 59° to its shortest bond (to Se)"}, "Pu": {"Vzz_1e21_V_per_m2": null}, "Se1": {"Vzz_1e21_V_per_m2": 3.14, "asymmetry": 0.63}, "Se2": {"Vzz_1e21_V_per_m2": 3.63, "asymmetry": 0.3}}}, "ground_state": {"method": "r²SCAN+rVV10", "program": "dft", "energy_above_hull_meV_per_atom": 15, "magnetic_order": "antiferromagnetic"}, "notes_on_the_results": {"notes": ["In 10²¹ V/m², Vzz comes out as +10.3 (asymmetry 0.48) at Pu. That isn't given as a value, since the f shell may be partly filled, and this calculation can't be relied on for which of its orbitals are filled.", "The remaining notes are on the crystal's structure and ground state.", "The ground state's moments on plutonium are the spins alone, without the orbital moments that spin–orbit coupling brings. The real moments on plutonium, and their order, may be quite different, or they may vanish.", "The ground state's band edges weren't searched for again with spin–orbit coupling, so its gap with that may be too wide."]}, "run_times": {"this_property": ["r²SCAN+rVV10 single point with electric field gradients (24 atoms, 72 k-points, spin-polarised): 4.1 min on 16 vCPUs (Intel Xeon)."]}}